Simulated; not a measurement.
{"material": "amorphous SiO₂/largely crystalline HfO₂ with an oxide layer of Y", "family": "dipole layers between amorphous silica and largely crystalline hafnia", "design": {"dopant": "Y", "codopant": null, "share": 50}, "added_cations_1e14_per_cm2": {"Y": 7.26}, "method": "Learned potentials made this structure. NEP89 quenched the two films, and PET-MAD relaxed them, and then, with every mass set to 25 u, melted the middle of the stack at 5000 K, held it at 3200 K for 4.5 ps, cooled it to 1400 K in 9 ps and then to 100 K, and relaxed it. r²SCAN at 500 eV (PAW, Γ point, dipole correction) then relaxed it for up to 12 steps, towards 0.12 eV/Å. Atoms tagged 0 stayed where the potentials put them, and those tagged 2 moved as one body. The undoped stacks' and crystalline oxides' values were calculated beforehand in the DFT code, with the same PAW files. A threshold shift is the vacuum step of a blank, which is the same stack with a layer of HfO₂, less this stack's.", "check_against_measurements": "This method missed its check: for six elements, differences between mean shifts were 0.32 V off, where 0.25 was allowed and predicting no change gives 0.44. That supports a large change's direction, and not its size. The other quantities are unchecked. Measured with Y alone, in other stacks: −0.14 V for 0.1 nm of its oxide, and −0.22 V for 0.7 nm (Zheng et al., IEEE Transactions on Electron Devices, 2022).", "limits": "There is no silicon channel, gate metal or fixed charge, and the layer was put at the interface by hand. The potentials have no explicit long-range electrostatics. PET-MAD's energies favour large dipoles more than r²SCAN's do, so it probably exaggerates differences between layers. The slab's free faces can set its gap. The melt's height is fixed by an assumed volume for each oxide, which the added thickness mostly repeats.", "note": "This is one small glass. Its step scatters from glass to glass by 0.6 to 1.2 V, depending on the layer, so only the mean of many is a prediction. A state's shares are as the DFT code divides it among the atoms, and another division would give other shares.", "zero_of_the_shifts": "The blank only adds HfO₂ to HfO₂, which should shift nothing, yet its vacuum step lies 0.26 ± 0.05 V from that of the stack with no layer, for an unknown cause. So the zero of these shifts is unsure by about that much, and those from the blank were mostly more negative than the measured ones.", "threshold_shift_of_all_cells_V": {"mean": -0.468, "standard_error": 0.07, "cells": 128, "mean_from_the_stack_with_no_layer": -0.203}, "r2SCAN": {"vacuum_step_hafnia_less_silica_eV": -1.824, "slab_gap_eV": 3.981, "highest_filled_state_shares": {"O": 0.95, "Si": 0.02, "Hf": 0.0, "Y": 0.02}, "lowest_empty_state_shares": {"O": 0.39, "Si": 0.0, "Hf": 0.6, "Y": 0.01}, "threshold_shift_V": -0.001, "largest_force_left_eV_per_angstrom": 0.061, "dopants": {"Y": {"effective_coordination_number": 4.95, "oxygen_bond_angstrom": 2.247, "share_of_its_oxygens_on_Si": 0.34, "share_of_its_oxygens_on_Hf": 0.62}}, "Si_O_Si_bridges": 41, "oxygens_on_one_Si": 14, "O_O_bonds": 0}, "structure_from_the_learned_potentials": {"cell_angstrom": [10.5, 10.5, 29.0], "elements": "O Si O O O O O O Si Si O O O Si O O O Si O O Si O O O Si Si O Si Si Si Si O O O O O O Si Si O Si O Si O O O O O Si Si O O O Si O O O Si O O Si O Si O O Si Si O O O O O Hf O O O Hf O O O O O O O O O Hf O Hf O O O O O O O Hf O O O O O Hf O Hf O O O Hf O Hf Hf Hf O O O Hf O Hf Hf O O O Hf Hf O Hf O Hf O O Hf O O O Hf O Hf Hf Hf O Hf O O O O Y O Y O O O O Y O Y Y Y Y O Y O O O", "tags": "11000011000111110101000110110001100010001001010111000100100101010110100021211122221122221212212211122111121222221212111121122122212211111212211111111111111111111111", "positions_angstrom": [[8.337, 4.055, 12.109], [0.843, 1.052, 9.247], [7.84, 9.416, 5.621], [8.157, 5.403, 7.411], [1.144, 0.239, 5.868], [3.814, 4.537, 5.609], [6.558, 8.756, 10.37], [6.703, 0.878, 9.697], [5.002, 1.686, 6.144], [2.759, 5.348, 6.571], [5.724, 2.92, 5.398], [3.051, 1.679, 11.506], [4.382, 10.226, 9.922], [3.17, 0.112, 10.97], [7.512, 6.353, 11.383], [3.61, 7.666, 14.09], [7.448, 3.324, 8.919], [8.88, 5.388, 11.327], [1.737, 1.59, 7.99], [3.384, 9.821, 12.356], [8.158, 5.497, 5.783], [0.932, 2.723, 5.67], [3.029, 6.828, 5.99], [9.238, 5.028, 9.78], [9.753, 9.391, 11.756], [9.995, 9.21, 8.674], [9.795, 8.767, 10.206], [1.876, 2.825, 11.303], [6.322, 9.556, 6.187], [4.019, 7.942, 6.606], [8.679, 4.283, 8.461], [4.968, 5.534, 10.029], [0.486, 8.874, 12.629], [1.177, 5.092, 6.47], [6.14, 9.698, 7.805], [0.122, 8.522, 5.625], [1.818, 2.86, 16.257], [4.744, 5.787, 8.468], [5.435, 4.437, 5.852], [9.903, 0.354, 8.723], [5.206, 7.571, 14.27], [5.652, 0.36, 5.527], [0.051, 3.935, 6.248], [4.809, 4.241, 12.327], [9.838, 3.474, 7.643], [5.096, 2.957, 10.024], [8.956, 8.503, 7.661], [1.77, 10.488, 10.112], [9.105, 7.658, 16.326], [6.2, 2.292, 9.059], [4.578, 7.365, 8.042], [5.369, 8.294, 5.774], [9.338, 4.465, 5.294], [7.094, 7.925, 11.681], [8.583, 6.984, 5.383], [2.973, 9.179, 6.515], [0.702, 2.339, 10.264], [1.333, 9.26, 6.472], [5.412, 1.902, 7.689], [2.746, 4.082, 10.743], [9.041, 8.372, 6.039], [8.388, 8.623, 12.356], [1.845, 1.586, 6.37], [10.07, 5.985, 12.18], [5.596, 4.886, 7.414], [4.379, 4.186, 10.795], [5.932, 9.956, 9.434], [3.397, 1.702, 5.961], [9.505, 0.47, 11.92], [3.217, 5.222, 8.154], [0.969, 8.95, 8.029], [6.674, 5.241, 5.154], [6.541, 7.716, 23.42], [4.436, 3.763, 17.929], [10.497, 5.977, 23.793], [3.659, 5.983, 16.736], [6.188, 9.366, 17.081], [9.075, 6.308, 15.42], [2.439, 9.473, 23.841], [5.244, 9.464, 23.79], [2.757, 4.218, 22.017], [0.038, 4.229, 21.83], [4.155, 0.532, 17.933], [6.622, 2.671, 19.437], [2.439, 5.967, 23.834], [8.013, 0.719, 22.029], [6.539, 0.716, 23.417], [7.685, 9.469, 23.846], [5.358, 5.076, 16.658], [0.044, 0.72, 21.833], [10.013, 7.453, 17.682], [10.489, 2.48, 23.784], [2.763, 0.718, 22.025], [5.401, 8.966, 15.18], [5.294, 7.71, 21.832], [8.016, 7.723, 22.036], [1.937, 6.713, 17.033], [4.169, 5.969, 20.234], [9.374, 0.967, 17.926], [5.287, 4.215, 21.824], [2.433, 2.472, 23.835], [4.44, 0.955, 14.703], [7.974, 2.442, 18.015], [9.309, 3.921, 17.953], [10.466, 4.21, 19.588], [0.046, 7.734, 21.841], [1.176, 5.957, 15.392], [8.01, 4.224, 22.024], [3.877, 5.967, 22.307], [7.68, 2.469, 23.835], [9.128, 5.973, 22.32], [1.29, 4.221, 23.413], [5.289, 7.62, 19.613], [5.292, 0.712, 21.829], [1.186, 2.584, 19.632], [5.242, 5.96, 23.785], [3.354, 9.704, 14.332], [1.138, 5.11, 18.181], [10.427, 7.717, 19.629], [6.033, 2.045, 15.369], [5.238, 2.468, 23.782], [7.64, 8.171, 16.769], [6.772, 0.837, 16.946], [1.295, 7.723, 23.423], [1.29, 0.722, 23.418], [6.524, 9.264, 19.146], [3.879, 9.468, 22.312], [7.685, 5.966, 23.844], [9.123, 2.473, 22.31], [6.064, 5.825, 18.559], [10.495, 9.481, 23.804], [3.874, 2.469, 22.306], [4.055, 2.513, 20.183], [6.934, 3.499, 16.621], [9.68, 9.498, 20.112], [2.923, 9.437, 18.255], [1.41, 0.319, 18.267], [6.535, 4.217, 23.412], [10.452, 0.9, 19.632], [9.132, 9.473, 22.324], [2.764, 7.721, 22.028], [5.222, 4.221, 19.697], [1.803, 7.835, 19.0], [9.556, 5.989, 20.191], [4.603, 8.224, 17.828], [1.199, 3.025, 12.772], [6.545, 4.578, 13.366], [5.866, 6.215, 14.921], [0.09, 7.193, 13.833], [9.867, 8.837, 15.473], [4.827, 3.641, 15.12], [5.956, 7.756, 12.827], [2.315, 8.764, 16.439], [2.81, 2.501, 14.375], [7.175, 2.474, 13.882], [5.489, 0.73, 19.686], [0.0, 4.213, 16.13], [9.385, 2.269, 12.989], [2.778, 2.379, 18.177], [9.203, 2.474, 20.133], [0.205, 0.372, 16.061], [1.845, 0.47, 14.644], [9.83, 2.243, 15.154], [4.0, 9.311, 20.145]]}, "structure_after_r2SCAN": {"cell_angstrom": [10.5, 10.5, 29.0], "elements": "O Si O O O O O O Si Si O O O Si O O O Si O O Si O O O Si Si O Si Si Si Si O O O O O O Si Si O Si O Si O O O O O Si Si O O O Si O O O Si O O Si O Si O O Si Si O O O O O Hf O O O Hf O O O O O O O O O Hf O Hf O O O O O O O Hf O O O O O Hf O Hf O O O Hf O Hf Hf Hf O O O Hf O Hf Hf O O O Hf Hf O Hf O Hf O O Hf O O O Hf O Hf Hf Hf O Hf O O O O Y O Y O O O O Y O Y Y Y Y O Y O O O", "tags": "11000011000111110101000110110001100010001001010111000100100101010110100021211122221122221212212211122111121222221212111121122122212211111212211111111111111111111111", "positions_angstrom": [[8.502, 4.157, 12.056], [0.831, 1.042, 9.225], [7.84, 9.416, 5.621], [8.157, 5.403, 7.411], [1.144, 0.239, 5.868], [3.814, 4.537, 5.609], [6.611, 8.774, 10.255], [6.736, 0.894, 9.686], [5.002, 1.686, 6.144], [2.759, 5.348, 6.571], [5.724, 2.92, 5.398], [3.021, 1.652, 11.492], [4.399, 10.285, 9.828], [3.183, 0.089, 10.884], [7.704, 6.413, 11.128], [3.661, 7.474, 13.806], [7.448, 3.324, 8.919], [9.045, 5.455, 11.219], [1.737, 1.59, 7.99], [3.46, 9.718, 12.194], [8.158, 5.497, 5.783], [0.932, 2.723, 5.67], [3.029, 6.828, 5.99], [9.372, 4.985, 9.71], [9.774, 9.342, 11.703], [9.995, 9.21, 8.674], [9.791, 8.7, 10.171], [1.855, 2.82, 11.232], [6.322, 9.556, 6.187], [4.019, 7.942, 6.606], [8.679, 4.283, 8.461], [4.956, 5.508, 10.033], [0.568, 8.88, 12.505], [1.177, 5.092, 6.47], [6.14, 9.698, 7.805], [0.122, 8.522, 5.625], [2.105, 2.756, 15.9], [4.744, 5.787, 8.468], [5.435, 4.437, 5.852], [9.903, 0.354, 8.723], [5.262, 7.369, 13.951], [5.652, 0.36, 5.527], [0.051, 3.935, 6.248], [4.618, 4.116, 12.278], [9.838, 3.474, 7.643], [5.096, 2.938, 10.005], [8.956, 8.503, 7.661], [1.774, 10.484, 10.062], [9.377, 7.42, 15.931], [6.209, 2.288, 9.04], [4.578, 7.365, 8.042], [5.369, 8.294, 5.774], [9.338, 4.465, 5.294], [7.179, 7.913, 11.513], [8.583, 6.984, 5.383], [2.973, 9.179, 6.515], [0.647, 2.31, 10.262], [1.333, 9.26, 6.472], [5.412, 1.902, 7.689], [2.687, 4.036, 10.563], [9.041, 8.372, 6.039], [8.371, 8.666, 12.299], [1.845, 1.586, 6.37], [10.312, 6.049, 11.941], [5.596, 4.886, 7.414], [4.302, 4.149, 10.714], [5.953, 9.986, 9.399], [3.397, 1.702, 5.961], [9.573, 0.426, 11.773], [3.217, 5.222, 8.154], [0.969, 8.95, 8.029], [6.674, 5.241, 5.154], [6.918, 7.482, 23.002], [4.804, 3.522, 17.534], [10.874, 5.743, 23.375], [4.03, 5.761, 16.458], [6.478, 9.143, 16.667], [9.486, 6.065, 15.046], [2.816, 9.239, 23.422], [5.621, 9.23, 23.372], [3.134, 3.984, 21.598], [0.415, 3.995, 21.412], [4.552, 0.285, 17.506], [7.006, 2.439, 18.966], [2.816, 5.733, 23.416], [8.39, 0.485, 21.611], [6.916, 0.482, 22.998], [8.062, 9.235, 23.428], [5.728, 4.87, 16.316], [0.421, 0.486, 21.415], [10.175, 7.248, 17.35], [10.866, 2.246, 23.366], [3.14, 0.484, 21.607], [5.527, 8.744, 14.858], [5.671, 7.476, 21.413], [8.393, 7.489, 21.617], [2.322, 6.497, 16.704], [4.539, 5.724, 19.818], [9.713, 0.712, 17.56], [5.664, 3.981, 21.406], [2.81, 2.238, 23.417], [4.685, 0.785, 14.429], [8.359, 2.225, 17.537], [9.67, 3.711, 17.546], [10.808, 4.002, 19.184], [0.423, 7.5, 21.422], [1.588, 5.738, 15.085], [8.387, 3.99, 21.605], [4.254, 5.733, 21.889], [8.057, 2.235, 23.417], [9.505, 5.739, 21.901], [1.667, 3.987, 22.995], [5.659, 7.373, 19.202], [5.67, 0.478, 21.41], [1.542, 2.39, 19.202], [5.619, 5.726, 23.367], [3.531, 9.568, 14.169], [1.46, 5.001, 17.862], [10.731, 7.489, 19.22], [6.304, 1.826, 15.02], [5.615, 2.234, 23.364], [7.853, 7.887, 16.226], [7.137, 0.595, 16.506], [1.672, 7.489, 23.005], [1.667, 0.488, 23.0], [6.887, 9.006, 18.702], [4.256, 9.234, 21.894], [8.062, 5.732, 23.426], [9.5, 2.239, 21.892], [6.459, 5.588, 18.177], [10.872, 9.247, 23.386], [4.251, 2.235, 21.887], [4.442, 2.265, 19.765], [7.278, 3.308, 16.191], [10.022, 9.279, 19.722], [3.268, 9.24, 17.9], [1.787, 0.132, 17.907], [6.912, 3.983, 22.994], [10.814, 0.685, 19.239], [9.509, 9.239, 21.906], [3.141, 7.487, 21.61], [5.603, 3.964, 19.294], [2.105, 7.668, 18.601], [9.869, 5.754, 19.803], [4.915, 7.982, 17.457], [1.254, 3.083, 12.714], [6.548, 4.382, 13.065], [6.01, 6.032, 14.552], [0.63, 7.065, 13.558], [10.185, 8.612, 15.158], [5.13, 3.448, 14.805], [5.948, 7.593, 12.506], [2.644, 8.611, 16.066], [3.116, 2.407, 14.014], [7.277, 2.275, 13.431], [5.886, 0.501, 19.268], [0.289, 4.064, 15.7], [9.467, 2.236, 12.759], [3.118, 2.151, 17.745], [9.57, 2.248, 19.734], [0.398, 0.187, 15.671], [2.091, 0.406, 14.4], [9.911, 2.061, 14.922], [4.372, 9.107, 19.745]]}, "run_times": ["melt and quench of 2 cells with the learned potential PET-MAD, 64 runs (164 atoms): 2,638 to 8,267 s each on 4 vCPUs (AMD EPYC, Intel Xeon).", "r²SCAN relaxation, 128 runs (164 atoms): 107 to 719 s each on 16 vCPUs (AMD EPYC, Intel Xeon).", "HSE06 single point, 4 runs (164 atoms): 399 to 619 s each on 16 vCPUs (AMD EPYC, Intel Xeon)."]}